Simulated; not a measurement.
{"material": "Mg₂Er on AlGaN₂(000-1)", "family": "contacts to nitride semiconductors", "design": {"semiconductor": "AlGaN2", "face": "(000-1)", "contact": "Mg2Er"}, "name": "Mg₂Er on AlGaN₂(000-1)", "semiconductor": "AlGaN2", "semiconductor_face": "(000-1)", "contact": "Mg2Er", "contact_structure": "relaxed from COD 1524755", "contact_space_group": "P6_3/mmc", "spin": "none, so any magnetic order is left out", "terminating_element": null, "segregated_element": null, "method": "Periodic cells of alternating semiconductor and contact, each with two interfaces and its own orientation of the contact, which takes the strain. The learned potential PET-MAD chose each cell's endings and arrangement. Our DFT code then relaxed all but the semiconductor's middle in r²SCAN (PAW, 480 eV). That build's own runs of the bulk crystals set its energies and levels against tables of the crystals' lattices, energies of formation and HSE06 band edges. A barrier joins r²SCAN's Fermi level to the bulk's HSE06 band edges through the electrostatic potential in that middle, with spin–orbit coupling in the valence edge. It is the named face's, and the interface energy is the mean of that face's and the opposite one's. The interface energy is against the bulk semiconductor and the strained contact, whose strain energy is the learned potential's, at the chemical potentials given, which are in the middle of any range that is left free, and against the pure element for any added atoms. That with no reservoir has each cell at the potentials that favour it least, of those that the two crystals allow with the difference between the two mixed elements held as given. A relaxation has settled once its forces are under 0.12 eV/Å and the next step promises under 0.03 eV, or once they are under 0.35 eV/Å and two steps have gained under 0.03 eV.", "check_against_measurements": {"summary": "This method failed its comparison with measurements on such contacts. Against published electron barriers of 13 contacts on GaN and AlN, it was 1.16 eV off (root mean square), though studies of n-type and p-type layers differ by more than that among themselves. Within one study, the difference between two contacts was 1.00 eV off, which is worse than the 0.42 eV of predicting none. AlGaN₂, BN, most compounds and interface energies are unchecked. That comparison came before the search was made to favour stoichiometric faces, and a rerun of most of its cases was still worse than predicting none. The calculated gaps of GaN and AlN are 3.15 and 5.61 eV, against a measured 3.43 (Liu et al., MRS Proceedings) and 6.02 (Physical Review B 82, 075208, 2010). So these values are this method's, and aren't known to be a real contact's.", "properties": {}}, "notes": ["across this face the ordered alloy is a stack of pure planes, and each face is tried with only three of its four endings, so which parent compound's layer the contact meets, and a surplus of up to a plane, needn't be a preference", "on this polar face the barrier is rough, as the potential's slope in the semiconductor's middle is followed in a straight line to the face", "the 4f electrons of Er are held in the core, as for a trivalent atom", "every interface is clean and at 0 K; the search lets the outer 3 to 4 Å of each crystal mix, which for a reactive metal can take up most or all of the contact, as that may be only 11 Å thick", "the search is short and can miss the lowest arrangement, and the barriers have no image lowering or band bending", "the k-mesh is shifted to leave out the zone's centre, so states at a band's very edge aren't sampled; a negative barrier means that the Fermi level lies in the band, and its size is rough", "VASP supplied the band edges' small steps from the k-mesh to the true extrema, and the spin–orbit shift", "the learned potential was given Y in place of Er", "the two mixed elements' chemical potentials differ as the energies of formation of AlN and GaN do, or as nearly as the contact allows", "in choosing the cells, any more or less N than a stoichiometric face has was priced at whichever end of the semiconductor's range of chemical potentials favours it least", "AlGaN₂ is an ordered crystal, which stands for the alloy with equal parts", "the search could add or remove outer atoms, so the element that meets the contact needn't be the one that usually ends this face"], "caution": "Some of these results are doubtful; see the notes after them.", "electron_barrier_eV": 1.97, "hole_barrier_eV": 2.21, "hse06_band_gap_eV": 4.18, "interface_energy_J_per_m2": -0.45, "interface_energy_with_no_reservoir_J_per_m2": 0.22, "values_are": "means over the cells", "cells_without_a_result": 0, "barrier_standard_error_eV": 0.27, "barrier_standard_error_is": "from the 0.27 eV by which such a contact's cells usually scatter", "chemical_potentials_against_the_elements_eV": {"Al": -2.6, "Ga": -0.65, "N": -0.65, "Mg": -0.06, "Er": -0.12}, "cells": [{"contact_face": "(0001)", "contact_strains_percent": [4.8, 4.8], "area_angstrom2": 34.3, "formula": "Al15Er10Ga16Mg15N35", "electron_barrier_eV": 1.97, "hole_barrier_eV": 2.21, "interface_energy_J_per_m2": -0.45, "rough_electron_barrier_at_the_opposite_face_eV": 1.34, "depth_of_the_deepest_atom_whose_bonding_differs_from_the_bulks_angstrom": 5.2, "k_mesh": [6, 6, 1], "largest_force_eV_per_angstrom": 0.112, "relaxation_settled": true, "thickest_mixed_layer_angstrom": 4.3, "contact_atoms": 25, "contact_atoms_over_3.6_angstrom_from_the_semiconductors": 14, "structure_from_the_learned_potential": {"lattice_angstrom": [[6.291, 0.0, 0.0], [3.145, 5.448, 0.0], [-5.231, -2.938, 40.82]], "species": ["N", "Mg", "Mg", "N", "Er", "N", "Er", "Ga", "N", "N", "N", "N", "Ga", "Ga", "Ga", "Al", "Al", "Al", "Al", "N", "N", "N", "N", "Ga", "Ga", "Ga", "Ga", "N", "N", "N", "N", "Al", "Al", "Al", "Al", "N", "N", "N", "N", "Ga", "Ga", "Ga", "Ga", "N", "N", "N", "N", "Al", "Al", "Al", "Al", "N", "N", "N", "N", "Ga", "Ga", "Ga", "Ga", "N", "N", "N", "N", "Al", "Al", "Al", "N", "N", "N", "N", "Er", "Er", "Mg", "Mg", "Mg", "Mg", "Er", "Mg", "Er", "Mg", "Mg", "Mg", "Er", "Mg", "Er", "Mg", "Mg", "Mg", "Er", "Mg", "Er"], "cartesian_positions_angstrom": [[5.573, 4.081, -14.155], [5.313, 3.587, -11.959], [5.731, 0.634, -10.892], [7.06, 4.863, -11.48], [8.46, 3.17, -11.166], [3.952, 4.403, -10.387], [5.859, 5.556, -9.749], [3.519, 3.74, -8.492], [2.165, 2.291, -9.129], [6.38, 5.48, -7.338], [3.304, 5.442, -7.367], [4.789, 2.754, -7.351], [4.97, 0.973, -8.234], [6.536, 3.526, -7.308], [1.622, 1.354, -7.496], [0.005, -0.032, -5.461], [7.863, 2.714, -5.238], [6.332, 5.493, -5.394], [4.668, 2.708, -5.436], [4.747, 0.912, -4.843], [6.26, 3.652, -4.866], [1.58, 0.879, -4.828], [3.138, 3.628, -4.829], [4.718, 0.908, -2.846], [6.291, 3.632, -2.846], [1.573, 0.908, -2.846], [3.145, 3.632, -2.846], [0.0, 0.0, -2.178], [7.864, 2.724, -2.178], [6.291, 5.448, -2.178], [4.718, 2.724, -2.178], [0.0, 0.0, -0.286], [7.864, 2.724, -0.286], [6.291, 5.448, -0.286], [4.718, 2.724, -0.286], [4.718, 0.908, 0.286], [6.291, 3.632, 0.286], [1.573, 0.908, 0.286], [3.145, 3.632, 0.286], [4.718, 0.908, 2.252], [6.291, 3.632, 2.252], [1.573, 0.908, 2.252], [3.145, 3.632, 2.252], [0.0, 0.0, 2.919], [7.864, 2.724, 2.919], [6.291, 5.448, 2.919], [4.718, 2.724, 2.919], [0.006, -0.002, 4.824], [7.864, 2.724, 4.831], [6.287, 5.445, 4.824], [4.719, 2.73, 4.824], [4.718, 0.908, 5.39], [6.286, 3.634, 5.376], [1.573, 0.903, 5.376], [3.15, 3.634, 5.376], [4.718, 0.909, 7.354], [3.111, 3.613, 7.361], [6.326, 3.613, 7.36], [1.573, 0.949, 7.362], [1.572, 2.725, 7.988], [3.154, 5.444, 7.999], [6.282, 5.444, 7.999], [4.718, 2.735, 7.998], [0.008, -0.002, 9.856], [6.286, 5.445, 9.858], [4.72, 2.733, 9.856], [4.719, 0.91, 10.408], [3.35, 3.751, 10.668], [1.574, 0.674, 10.668], [6.089, 3.75, 10.669], [1.575, 2.724, 11.228], [4.719, 4.54, 12.216], [4.721, 0.908, 12.381], [7.862, 4.491, 14.739], [3.106, 1.84, 14.738], [6.332, 1.836, 14.744], [4.718, 4.536, 16.456], [4.716, 0.906, 17.119], [1.576, 2.724, 17.686], [4.721, 2.778, 19.494], [6.25, 5.421, 19.508], [3.194, 5.42, 19.492], [7.853, 2.709, 21.296], [4.769, 0.941, 21.894], [4.72, 4.545, 22.504], [7.77, 4.513, 24.175], [6.354, 1.817, 24.451], [3.134, 1.952, 24.196], [4.584, 4.776, 26.157], [4.542, 0.939, 26.595], [1.601, 2.832, 27.316]]}, "structure_relaxed_in_r2scan": {"lattice_angstrom": [[6.291, 0.0, 0.0], [3.145, 5.448, 0.0], [-5.178, -3.011, 40.573]], "species": ["N", "Mg", "Mg", "N", "Er", "N", "Er", "Ga", "N", "N", "N", "N", "Ga", "Ga", "Ga", "Al", "Al", "Al", "Al", "N", "N", "N", "N", "Ga", "Ga", "Ga", "Ga", "N", "N", "N", "N", "Al", "Al", "Al", "Al", "N", "N", "N", "N", "Ga", "Ga", "Ga", "Ga", "N", "N", "N", "N", "Al", "Al", "Al", "Al", "N", "N", "N", "N", "Ga", "Ga", "Ga", "Ga", "N", "N", "N", "N", "Al", "Al", "Al", "N", "N", "N", "N", "Er", "Er", "Mg", "Mg", "Mg", "Mg", "Er", "Mg", "Er", "Mg", "Mg", "Mg", "Er", "Mg", "Er", "Mg", "Mg", "Mg", "Er", "Mg", "Er"], "cartesian_positions_angstrom": [[5.463, 4.114, -14.066], [5.253, 3.576, -11.886], [5.726, 0.655, -10.832], [7.014, 4.885, -11.5], [8.396, 3.216, -11.011], [3.92, 4.434, -10.366], [5.853, 5.519, -9.761], [3.533, 3.754, -8.46], [2.374, 2.186, -9.131], [6.346, 5.544, -7.29], [3.298, 5.468, -7.355], [4.777, 2.766, -7.315], [4.896, 0.969, -8.151], [6.504, 3.582, -7.704], [1.648, 1.391, -7.508], [0.008, -0.024, -5.456], [7.842, 2.714, -5.278], [6.322, 5.474, -5.401], [4.696, 2.728, -5.438], [4.745, 0.916, -4.826], [6.275, 3.648, -4.81], [1.575, 0.884, -4.785], [3.129, 3.624, -4.823], [4.718, 0.908, -2.846], [6.291, 3.632, -2.846], [1.573, 0.908, -2.846], [3.145, 3.632, -2.846], [0.0, 0.0, -2.178], [7.864, 2.724, -2.178], [6.291, 5.448, -2.178], [4.718, 2.724, -2.178], [0.0, 0.0, -0.286], [7.864, 2.724, -0.286], [6.291, 5.448, -0.286], [4.718, 2.724, -0.286], [4.718, 0.908, 0.286], [6.291, 3.632, 0.286], [1.573, 0.908, 0.286], [3.145, 3.632, 0.286], [4.718, 0.908, 2.252], [6.291, 3.632, 2.252], [1.573, 0.908, 2.252], [3.145, 3.632, 2.252], [0.0, 0.0, 2.919], [7.864, 2.724, 2.919], [6.291, 5.448, 2.919], [4.718, 2.724, 2.919], [0.0, 0.001, 4.813], [7.864, 2.725, 4.819], [6.292, 5.449, 4.814], [4.719, 2.724, 4.814], [4.719, 0.909, 5.401], [6.288, 3.635, 5.376], [1.574, 0.904, 5.376], [3.15, 3.635, 5.376], [4.72, 0.91, 7.379], [3.148, 3.634, 7.338], [6.292, 3.634, 7.338], [1.574, 0.908, 7.338], [1.574, 2.726, 7.945], [3.156, 5.444, 8.028], [6.284, 5.445, 8.028], [4.72, 2.736, 8.028], [0.015, -0.005, 9.923], [6.282, 5.444, 9.922], [4.721, 2.741, 9.922], [4.721, 0.911, 10.412], [3.35, 3.751, 10.729], [1.576, 0.678, 10.726], [6.092, 3.751, 10.724], [1.576, 2.727, 10.212], [4.724, 4.543, 12.26], [4.728, 0.922, 12.411], [7.858, 4.506, 14.756], [3.108, 1.835, 14.754], [6.31, 1.831, 14.766], [4.704, 4.526, 16.349], [4.702, 0.904, 17.104], [1.551, 2.729, 17.614], [4.665, 2.764, 19.427], [6.2, 5.396, 19.425], [3.158, 5.387, 19.427], [7.789, 2.656, 21.22], [4.707, 0.906, 21.804], [4.656, 4.517, 22.39], [7.708, 4.447, 24.034], [6.299, 1.762, 24.348], [3.085, 1.926, 24.1], [4.507, 4.761, 26.029], [4.498, 0.82, 26.475], [1.548, 2.765, 27.137]]}}], "notes_on_the_results": {"notes": ["in cell 1 one or more of the contact's atoms have at least four N neighbours, as in their nitride, which the mixed layer's thickness can miss; the barrier is that of this reacted interface", "in cell 1 the two interfaces together hold much more N than the semiconductor's formula gives, as the search could add and remove atoms; a real contact with less N to draw on could have another barrier", "in its cell the two crystals have mixed, so the interface isn't abrupt: the barrier there is that of the mixed layer found, and not of the contact's own crystal and face, and the interface energy includes the heat of that reaction, as far as this thin cell and short search let it go", "the search could add or remove atoms at the chemical potentials given, as if from a reservoir, and the interface energy includes what that gained; had the two crystals been their only source, with pure elements left over or the alloy's proportions shifted, the same cells would give 0.22 J/m², or less if those elements reacted in turn", "the bulk lattices, and any relaxation that isn't's, with its printed forces, are from older builds, which hold a lanthanide's 4f shell in the core by other PAW files: pslibrary's, with an added f projector"]}, "run_times": ["structure search with the learned potential PET-MAD (91 atoms): 427 s on 16 vCPUs (AMD EPYC).", "r²SCAN relaxation in our DFT code (91 atoms): 1,463 s on 16 vCPUs (Intel Xeon).", "r²SCAN single point of a contact's cell in our DFT code (91 atoms): 399 s on 16 vCPUs (Intel Xeon).", "r²SCAN single point of the bulk semiconductor in our DFT code (4 atoms): 4 s on 16 vCPUs (AMD EPYC).", "r²SCAN single points of the bulk references in our DFT code, 3 runs (2 to 12 atoms): 5 to 15 s each on 8 vCPUs (AMD EPYC, Intel Xeon).", "r²SCAN single points of the bulk references in our DFT code, 4 runs (1 to 4 atoms): 4 to 7 s each on 16 vCPUs (AMD EPYC, Intel Xeon)."]}